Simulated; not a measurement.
{"formula": "Sr2MnNbO6", "space_group": "I4/m", "property": "surface energy and work function", "of": {"face": "(1 0 1)", "terminations": ["SrO, with O at 0.19 Å beneath it as cut", "O, with Mn at 1.02 Å beneath it as cut"]}, "method": {"name": "r²SCAN on a slab", "program": "dft", "known_error": "In our r²SCAN tests on four faces of Fe and Ni, work functions were 0.25 to 1.0 eV too low, and Fe's mean surface energy matched measurement; other magnets' are untested."}, "notes": ["The slab was started in the crystal's magnetic order, and no other was tried at the face.", "The surface stress is rough: in our test on one face of a metal, it went from 0.8 to 1.9 N/m with the mesh and the thickness.", "The moments are sizes, for each element's outermost atoms, however deep those lie. Each is within a sphere whose radius is about 0.4 of its atom's shortest bond, so a change in that bond at the face changes the value by that alone.", "The cut parts a slightly buckled plane of atoms, and a face that ends in the whole plane can have very different values.", "The cut breaks 29.4 Sr–O (2.61 to 2.98 Å), 7.3 Mn–O (1.88 to 2.07 Å) and 3.7 Nb–O (1.97 Å) bonds per nm², for the two new faces together.", "The slab's two sides differ, so its energy and stress are their means, and any pair of numbers is in the order of the terminations.", "The slab's atoms weren't shaken in DFT, so any distortion that orders the orbitals at the face may have been missed. In our tests with a U on six faces whose ions have a choice of orbitals, shaking lowered two surface energies, by 12 and 23%.", "The slab is bare and stoichiometric. A learned potential (PET-OMat) chose its cut and starting positions, from which r²SCAN relaxed it, with its middle held. A reconstruction may have been missed, and no other thickness was tried.", "The remaining notes are on the crystal's structure and ground state.", "Without a U, r²SCAN can turn an insulating oxide or halide with moments into a metal.", "r²SCAN can give a metal moments that are too large, or that the real one lacks, and can choose the wrong order."], "caution": "Some of these results are doubtful; see the notes after them.", "structure": {"cell": {"a": 5.668, "c": 7.758}, "sites": [["Sr", "4d", 0, 0.5, 0.25], ["Mn", "2a", 0, 0, 0], ["Nb", "2b", 0, 0, 0.5], ["O", "4e", 0, 0, 0.2427], ["O", "8h", 0.2235, 0.2884, 0]], "relaxed_in": "r²SCAN", "starting_structure": "a calculated one from the Materials Project", "slab": {"atoms": 60, "thickness_A": 13.7, "surface_cell": {"a": 5.58, "b": 9.77, "gamma": 91.1}}}, "values": {"mean_surface_energy_J_per_m2": 1.55, "work_function_eV": [2.46, 5.54], "mean_tensile_surface_stress_averaged_over_directions_N_per_m": -0.6, "outer_atoms_move_out_from_slab_middle_A": [{"O": {"least": -0.42, "greatest": -0.03}, "Sr": {"least": -0.08, "greatest": 0.16}}, {"O": -0.28}], "moment_within_spheres_of_topmost_atoms_μB": [{"Mn": {"least": 3.09, "greatest": 3.83}}, {"Mn": 2.66}], "their_moment_within_spheres_in_the_crystal_μB": [{"Mn": 3.19}, {"Mn": 3.19}]}, "ground_state": {"method": "r²SCAN", "program": "dft", "energy_above_hull_meV_per_atom": 7, "magnetic_order": "antiferromagnetic"}, "notes_on_the_results": {"notes": ["Relaxing moves O atoms by up to 1.3 Å, so the values are of a face that has rearranged, and may no longer end as it was cut.", "In r²SCAN+U (U = 1.7 eV on Mn) the crystal has a gap of 0.33 eV. Here it's relaxed and cut without the U, which our slabs keep only for closed shells, or for magnets with a clear gap. The slab's d or f electrons may still have settled in other orbitals than the crystal's, which isn't checked directly.", "Another cut of this face, which the learned potential puts about as low or lower, wasn't calculated to the end or failed a check.", "The remaining notes are on the crystal's structure and ground state.", "The crystal lies 7 meV per atom above another structure of this formula, one from the Materials Project in space group C2/m."]}, "run_times": {"this_property": ["The learned potential PET-OMat, first guess at the structure, which DFT may not use (20 atoms): 9 s on 4 vCPUs (AMD EPYC).", "The learned potential PET-OMat, screening and relaxations of candidate slabs, 4 runs: from 2.5 min (at most 96 atoms, 1 face) to 7.2 min (at most 166 atoms, 6 faces) on 16 vCPUs, summing to 17 min.", "r²SCAN relaxation in a fixed cell, 4 runs (spin-polarised, cell with vacuum): from 2.5 min (40 atoms, 49 k-points, 9 steps) to 8.6 min (60 atoms, 28 k-points, 15 steps) on 16 vCPUs (AMD EPYC), summing to 20 min.", "r²SCAN single point, 7 runs (spin-polarised): from 46 s (20 atoms, 900 k-points) to 5.2 min (60 atoms, 60 k-points, cell with vacuum) on 16 vCPUs (AMD EPYC), summing to 19 min.", "r²SCAN single point with band energies, 2 runs (spin-polarised, cell with vacuum): 3.6 min (80 atoms, 35 k-points, bands at 14 k-points) and 6.0 min (60 atoms, 60 k-points, bands at 22 k-points) on 16 vCPUs (AMD EPYC).", "Together these used 17 vCPU-hours.", "These runs were for 4 cuts of its faces together."]}}